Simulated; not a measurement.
{"formula": "V3Se4", "space_group": "C2/m", "property": "Raman spectrum", "method": {"name": "harmonic modes at Γ, from force constants by displacements in r²SCAN", "program": "The DFT code, with our own scripts for the modes and their symmetries", "known_error": "In our tests on 8 metals, half of 23 measured Raman lines were met within 2.1%, but three were 13 to 15% off."}, "notes": ["Only a few kinds of bond are examined in naming a mode's motion, so it may also stretch others.", "The lines' areas aren't calculated.", "The magnetic order has less symmetry than the atoms, and the modes are averaged over its domains, so any splitting that it causes is left out.", "Scattering by magnons is left out.", "The k-points can move a metal's low modes far: in our tests a denser mesh raised one by half in one metal, and made a large imaginary one real in another.", "The remaining notes are on the crystal's structure and ground state.", "r²SCAN can give a metal moments that are too large, or that the real one lacks, and can choose the wrong order.", "r²SCAN's large moments on V made several metals' volumes over 5% too large in our tests."], "caution": "Some of these results are doubtful; see the notes after them.", "structure": {"cell": {"a": 13.303, "b": 3.601, "c": 6.352, "beta": 116.88}, "sites": [["V", "2a", 0, 0, 0], ["V", "4i", 0.2571, 0, 0.2914], ["Se", "4i", 0.1146, 0, 0.4479], ["Se", "4i", 0.3647, 0, 0.0257]], "relaxed_in": "r²SCAN", "starting_structure": "a measured one from the Crystallography Open Database"}, "values": {"lines_allowed_by_symmetry": 9, "strongest_line_cm-1": null, "strongest_line_percent_of_area": null, "strongest_line_efficiency_1e-9_per_cm_per_sr": null, "total_efficiency_1e-9_per_cm_per_sr": null, "lines": [{"frequency_cm-1": 113, "symmetry": "Bg", "kinetic_energy_and_motion": "Se 73%, V 27%"}, {"frequency_cm-1": 126, "symmetry": "Ag", "kinetic_energy_and_motion": "Se 85%"}, {"frequency_cm-1": 154, "symmetry": "Ag", "kinetic_energy_and_motion": "Se 72%, V 28%"}, {"frequency_cm-1": 164, "symmetry": "Bg", "kinetic_energy_and_motion": "Se 100%"}, {"frequency_cm-1": 181, "symmetry": "Ag", "kinetic_energy_and_motion": "Se 89%"}, {"frequency_cm-1": 196, "symmetry": "Ag", "kinetic_energy_and_motion": "Se 93%"}, {"frequency_cm-1": 242, "symmetry": "Ag", "kinetic_energy_and_motion": "V 66%, Se 34%; stretches V–Se"}, {"frequency_cm-1": 246, "symmetry": "Bg", "kinetic_energy_and_motion": "V 73%, Se 27%; stretches V–Se"}, {"frequency_cm-1": 268, "symmetry": "Ag", "kinetic_energy_and_motion": "V 74%, Se 26%; stretches V–Se"}], "optical_modes_by_where_symmetry_allows_them": {"Raman": "6Ag + 3Bg", "infrared": "3Au + 6Bu"}}, "ground_state": {"method": "r²SCAN", "program": "dft", "energy_above_hull_meV_per_atom": 0, "magnetic_order": "antiferromagnetic"}, "notes_on_the_results": {"notes": ["In r²SCAN the crystal has no gap, so any laser would be in resonance.", "A separate calculation of its harmonic spectrum, by frozen waves, found no imaginary mode at its own wavevectors.", "The remaining notes are on the crystal's structure and ground state.", "Its volume ends 6% larger than in the measured structure from which it began, which is beyond the usual error.", "In its magnetic order, a distortion strains the crystal by up to 1.1% and shifts atoms by up to 0.04 Å, which is averaged out in the structure that is given.", "The ground state's bands, in r²SCAN, touch or overlap only slightly, and that functional can close a real gap."]}, "run_times": {"this_property": ["r²SCAN finite-difference Γ-point phonons with their ground state (14 atoms, 336 k-points, spin-polarised): 53 min on 16 vCPUs (AMD EPYC)."]}}